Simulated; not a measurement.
{"formula": "FeTe3O7Cl", "space_group": "P2_1/c", "property": "Bader charges", "method": {"name": "r²SCAN+U+rVV10 (U = 2.5 eV on Fe), with Bader's analysis of the density", "program": "our DFT code", "known_error": "In our tests on over 100 crystals, our DFT code's and VASP's mean charges of an element differed by 0.01 e in the median, and by about 0.3 e at most, in perchlorates, where our DFT code's match a calculation with all the electrons."}, "notes": ["Sites are numbered by element in the order of the structure's list, and are given only where an element's atoms differ by 0.05 e or more.", "A Bader charge is not an oxidation state: in a salt it's usually smaller, and in an alloy it also counts how the atoms share the space.", "Our own script averages the atoms' charges, and gives any maximum of the density on a bond between two like atoms of a non-metal or metalloid to those atoms.", "The values leave out spin–orbit coupling.", "The remaining notes are on the crystal's structure and ground state.", "In our tests on oxides, the gap in r²SCAN with a U missed measured ones by 0.5 eV on average, and was about as often too wide as too narrow.", "r²SCAN+U+rVV10 can choose the wrong magnetic order, or give one to a crystal that really has none."], "values": {"mean_charges_e": {"Fe": 1.94, "Te": 2.45, "Cl": -0.68, "O": -1.23}, "charges_of_unlike_sites_e": {"Te1": 2.49, "Te2": 2.45, "Te3": 2.4, "O1": -1.25, "O2": -1.22, "O3": -1.23, "O4": -1.23, "O5": -1.2, "O6": -1.24, "O7": -1.22}, "mean_basin_volumes_Å3": {"Fe": 8.7, "Te": 18.3, "Cl": 30.6, "O": 15.0}}, "structure": {"cell": {"a": 10.734, "b": 7.35, "c": 10.841, "beta": 110.93}, "sites": [["Fe", "4e", 0.1182, 0.13, 0.0902], ["Te", "4e", 0.1019, 0.0059, 0.767], ["Te", "4e", 0.2441, 0.0258, 0.4362], ["Te", "4e", 0.3839, 0.602, 0.5836], ["Cl", "4e", 0.4924, 0.2164, 0.6212], ["O", "4e", 0.0426, 0.0051, 0.9126], ["O", "4e", 0.0913, 0.6096, 0.8348], ["O", "4e", 0.1352, 0.2404, 0.2651], ["O", "4e", 0.1509, 0.1404, 0.5316], ["O", "4e", 0.2748, 0.5016, 0.6673], ["O", "4e", 0.2895, 0.5074, 0.412], ["O", "4e", 0.2906, 0.6703, 0.0678]], "relaxed_in": "r²SCAN+U+rVV10 (U = 2.5 eV on Fe)", "starting_structure": "a calculated one from the Materials Project"}, "ground_state": {"method": "r²SCAN+U+rVV10", "program": "our DFT code", "energy_above_hull_meV_per_atom": 10, "magnetic_order": "antiferromagnetic"}, "run_times": {"this_property": ["Our DFT code, r²SCAN+U+rVV10 single point with Bader charges (48 atoms, 48 k-points, spin-polarised): 3.3 min on 16 vCPUs (AMD EPYC)."]}}